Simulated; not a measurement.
{"series": "Capture at the levels of Ta_i in β-Si₃N₄", "what_changes": "the charge", "about": "These values are gathered from the members' own records, and the series may have further members that aren't given here. A pair of members is compared in the methods that have both. The methods disagree on it if two put it in opposite orders, each by more than any stated margin, and it's otherwise too close to tell if one is within that margin. Signs are counted likewise. A percentage is null where the mean size is within the margin. Agreement between methods doesn't show that they're right.", "quantities": [{"quantity": "the level above the valence band, in eV", "methods_and_checks": ["DFT, in supercells of 120 to 224 sites, with the screened hybrid HSE06, r²SCAN with 1/ε∞ of exact exchange (DD-r²SCAN), the middle-range hybrid HISS and plain r²SCAN. Each has its own band edges and its own curves, along the line between the two charges' minima. A small v is a vacancy. HSE06's levels passed their lab check, missing 55 measured ones, mostly in Si, Ge and GaN, by 0.13 eV on average (10% of the gap), while HISS's and r²SCAN's failed it. HSE06's differences within a host missed by 0.14 eV, nearly their own mean size, its only three in oxides were about 0.4 eV too shallow, and no gate oxide or silicon nitride was checked."], "members": [{"member": "(+3/+2)", "HSE06": 0.68, "DD-r²SCAN": 1.13, "HISS": 1.14, "r²SCAN": 0.08}, {"member": "(+2/+1)", "HSE06": 3.12, "DD-r²SCAN": 3.79, "HISS": 3.79, "r²SCAN": 2.48}, {"member": "(+1/0)", "HSE06": 3.73, "DD-r²SCAN": 4.41, "HISS": 4.47, "r²SCAN": 3.03}, {"member": "(0/-1)", "note": "-1 is never the stable charge. Its own record has further notes.", "HSE06": 5.22, "DD-r²SCAN": 5.96, "HISS": 6.0, "r²SCAN": 4.51}], "agreement": {"margin": 0.03, "all methods": {"on_each_member's_sign": {"agree": 4, "disagree": 0}, "on_each_pair's_order": {"agree": 6, "disagree": 0}}, "DD-r²SCAN against HSE06": {"on_each_member's_sign": {"agree": 4, "disagree": 0}, "on_each_pair's_order": {"agree": 6, "disagree": 0}, "mean_difference": 0.635, "mean_absolute_difference_as_percent_of_the_mean_size": 19.9, "mean_absolute_difference_in_changes_between_members_as_percent_of_their_mean_size": 6.2}, "HISS against HSE06": {"on_each_member's_sign": {"agree": 4, "disagree": 0}, "on_each_pair's_order": {"agree": 6, "disagree": 0}, "mean_difference": 0.662, "mean_absolute_difference_as_percent_of_the_mean_size": 20.8, "mean_absolute_difference_in_changes_between_members_as_percent_of_their_mean_size": 7.2}, "r²SCAN against HSE06": {"on_each_member's_sign": {"agree": 4, "disagree": 0}, "on_each_pair's_order": {"agree": 6, "disagree": 0}, "mean_difference": -0.663, "mean_absolute_difference_as_percent_of_the_mean_size": 20.8, "mean_absolute_difference_in_changes_between_members_as_percent_of_their_mean_size": 2.7}}}, {"quantity": "the mean of the two charges' relaxation energies, in eV", "methods_and_checks": ["DFT, in supercells of 120 to 224 sites, with the screened hybrid HSE06, r²SCAN with 1/ε∞ of exact exchange (DD-r²SCAN), the middle-range hybrid HISS and plain r²SCAN. Each has its own band edges and its own curves, along the line between the two charges' minima. A small v is a vacancy. These missed their lab check: 20 in HSE06, mostly in GaN, were too large by 0.17 eV on average (53% of their mean), as an offset and not a factor, though changes within a host were good to 28%."], "members": [{"member": "(+3/+2)", "HSE06": 0.47, "DD-r²SCAN": 0.48, "HISS": 0.5, "r²SCAN": 0.44}, {"member": "(+2/+1)", "HSE06": 0.61, "DD-r²SCAN": 0.65, "HISS": 0.64, "r²SCAN": 0.62}, {"member": "(+1/0)", "HSE06": 0.62, "DD-r²SCAN": 0.66, "HISS": 0.65, "r²SCAN": 0.63}, {"member": "(0/-1)", "note": "-1 is never the stable charge. Its own record has further notes.", "HSE06": 0.47, "DD-r²SCAN": 0.49, "HISS": 0.48, "r²SCAN": 0.45}], "agreement": {"margin": 0.03, "all methods": {"on_each_member's_sign": {"agree": 4, "disagree": 0}, "on_each_pair's_order": {"agree": 4, "disagree": 0}}, "DD-r²SCAN against HSE06": {"on_each_member's_sign": {"agree": 4, "disagree": 0}, "on_each_pair's_order": {"agree": 4, "disagree": 0}, "mean_difference": 0.0275, "mean_absolute_difference_as_percent_of_the_mean_size": 5.1, "mean_absolute_difference_in_changes_between_members_as_percent_of_their_mean_size": 18.6}, "HISS against HSE06": {"on_each_member's_sign": {"agree": 4, "disagree": 0}, "on_each_pair's_order": {"agree": 4, "disagree": 0}, "mean_difference": 0.025, "mean_absolute_difference_as_percent_of_the_mean_size": 4.6, "mean_absolute_difference_in_changes_between_members_as_percent_of_their_mean_size": 10.2}, "r²SCAN against HSE06": {"on_each_member's_sign": {"agree": 4, "disagree": 0}, "on_each_pair's_order": {"agree": 4, "disagree": 0}, "mean_difference": -0.0075, "mean_absolute_difference_as_percent_of_the_mean_size": 3.2, "mean_absolute_difference_in_changes_between_members_as_percent_of_their_mean_size": 25.4}}}, {"quantity": "the classical barrier to capturing an electron, in eV, where the level is in the gap and the curves give one under 2.5", "methods_and_checks": ["DFT, in supercells of 120 to 224 sites, with the screened hybrid HSE06, r²SCAN with 1/ε∞ of exact exchange (DD-r²SCAN), the middle-range hybrid HISS and plain r²SCAN. Each has its own band edges and its own curves, along the line between the two charges' minima. A small v is a vacancy. These missed their lab check: half of 16 in HSE06 were 0.12 to 2.3 eV where the measured activation energy is under 0.09, so a high one doesn't show that the real capture is slow."], "members": [{"member": "(+3/+2)", "note": "HSE06's is over 2.5."}, {"member": "(+2/+1)", "note": "HSE06's, HISS's and r²SCAN's rest on an extended curve."}, {"member": "(+1/0)"}, {"member": "(0/-1)", "note": "-1 is never the stable charge. Its own record has further notes.", "HSE06": 0.01, "HISS": 0.01, "r²SCAN": 0.0}]}, {"quantity": "the classical barrier to capturing a hole, in eV, where the level is in the gap and the curves give one under 2.5", "methods_and_checks": ["DFT, in supercells of 120 to 224 sites, with the screened hybrid HSE06, r²SCAN with 1/ε∞ of exact exchange (DD-r²SCAN), the middle-range hybrid HISS and plain r²SCAN. Each has its own band edges and its own curves, along the line between the two charges' minima. A small v is a vacancy. These missed their lab check: half of 16 in HSE06 were 0.12 to 2.3 eV where the measured activation energy is under 0.09, so a high one doesn't show that the real capture is slow."], "members": [{"member": "(+3/+2)", "HSE06": 0.02, "r²SCAN": 0.08}, {"member": "(+2/+1)"}, {"member": "(+1/0)", "note": "HSE06's is over 2.5. r²SCAN's rests on an extended curve."}, {"member": "(0/-1)", "note": "-1 is never the stable charge. Its own record has further notes. HSE06's is over 2.5."}]}]}